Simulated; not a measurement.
{"formula": "Tl6OsF12", "space_group": "P-1", "property": "a calculation that gave no result", "of": {"calculation": "a Mössbauer calculation", "settings": {"element": "Os"}}, "method": {"name": "a Mössbauer calculation, for the crystal as relaxed in r²SCAN", "program": "dft"}, "notes": ["The remaining notes are on the crystal's structure and ground state.", "With spin–orbit coupling a gap in r²SCAN is usually too narrow, so it needn't be nearer the real one than the gap without.", "The magnetic orders were compared without spin–orbit coupling, which is strong on Os, and can change which is lowest.", "r²SCAN can choose the wrong magnetic order, or give one to a crystal that really has none."], "caution": "The crystal's structure or ground state is in some doubt; see the notes after the results.", "structure": {"cell": {"a": 6.879, "b": 7.622, "c": 14.944, "alpha": 97.96, "beta": 103.24, "gamma": 97.31}, "sites": [["Tl", "2i", 0.0639, 0.3121, 0.333], ["Tl", "2i", 0.1479, 0.33, 0.8318], ["Tl", "2i", 0.163, 0.8278, 0.4341], ["Tl", "2i", 0.2033, 0.8728, 0.9458], ["Tl", "2i", 0.3001, 0.4907, 0.0942], ["Tl", "2i", 0.3892, 0.3429, 0.5914], ["Os", "2i", 0.4533, 0.0857, 0.2687], ["F", "2i", 0.0046, 0.2956, 0.9685], ["F", "2i", 0.0198, 0.3705, 0.1951], ["F", "2i", 0.0443, 0.1611, 0.4434], ["F", "2i", 0.1167, 0.477, 0.6486], ["F", "2i", 0.1678, 0.0412, 0.2736], ["F", "2i", 0.2601, 0.8743, 0.7355], ["F", "2i", 0.2755, 0.5011, 0.4508], ["F", "2i", 0.3495, 0.5971, 0.9452], ["F", "2i", 0.3727, 0.1073, 0.1417], ["F", "2i", 0.4122, 0.3345, 0.3063], ["F", "2i", 0.4712, 0.9309, 0.6014], ["F", "2i", 0.479, 0.8356, 0.2362]], "relaxed_in": "r²SCAN", "starting_structure": "a calculated one from the Alexandria database"}, "ground_state": {"method": "r²SCAN", "program": "dft", "energy_above_hull_meV_per_atom": 56, "magnetic_order": "ferromagnetic", "kind_of_order_is_decided_in_this_method": false}, "notes_on_the_results": {"notes": ["It was stopped before it finished.", "The remaining notes are on the crystal's structure and ground state.", "The crystal's relaxation began in space group R-3 with 19 atoms in the primitive cell, and didn't keep that symmetry.", "The magnetic order is undecided, since the lowest states are too close to rank with confidence.", "The ground state's band edges weren't searched for again with spin–orbit coupling, so its gap with that may be too wide.", "Without a U, the gap in r²SCAN of a compound with moments on an open d shell can be several times too narrow."]}, "run_times": {"this_calculation": ["r²SCAN single point with electric field gradients, out of memory (76 atoms, 128 k-points, spin-polarised, 800 eV cutoff): 8 s on 32 vCPUs (Intel Xeon)."]}}